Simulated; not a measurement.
{"series": "Binding of C₃H₄N₂, to give Au(I) with n × pyrazole, at a net charge of +1", "what_changes": "the number of ligands, n", "about": "These values are gathered from the members' own records, and the series may have further members that aren't given here. A pair of members is compared in the methods that have both. The methods disagree on it if two put it in opposite orders, each by more than any stated margin, and it's otherwise too close to tell if one is within that margin. Signs are counted likewise. A percentage is null where the mean size is within the margin. Agreement between methods doesn't show that they're right.", "quantities": [{"quantity": "log₁₀ K of binding, with 12 outer waters", "methods_and_checks": ["Single points in def2-TZVPD and SMD water, with any CCSD(T) in a local approximation (DLPNO) and near its basis limit, on B3LYP-D4's structures and vibrations of the lowest forms that a learned potential proposed, at 25 °C. Any CCSD(T) has ωB97M-V's outer waters. All methods share their arrangements, which scatter by about 6 kJ/mol a solute, so small differences between members may be chance. Against 553 binding constants that were measured, or follow from measured constants, ωB97M-V's values with 12 outer waters were 2.5 powers of ten off on average (50% of their mean size), with a mean error of +1.8. The other methods' average misses were: PBE0-D3(BJ) 3.3, r²SCAN-D4 2.9, CCSD(T) 2.5 (on 131). Between like-charged cases that differ only in the ion or the ligand, the 2741 changes were off by 67% of their measured mean size, and 92% of the 1754 of a power of ten or more had the right sign. Within one oxidation state, the 2708 changes were off by 67% of their measured mean size, and 92% of the 1736 of a power of ten or more had the right sign. The check of ωB97M-V, whose marks were 2 powers of ten, 50% and 85%, was missed."], "members": [{"member": "n = 1", "note": "[Au(H₂O)₂]⁺ + C₃H₄N₂ ⇌ [Au(C₃H₄N₂)(H₂O)]⁺ + H₂O.", "ωB97M-V": 9.5, "PBE0-D3(BJ)": 10.1, "r²SCAN-D4": 9.8, "CCSD(T)": 11.0}, {"member": "n = 2", "note": "[Au(C₃H₄N₂)(H₂O)]⁺ + C₃H₄N₂ ⇌ [Au(C₃H₄N₂)₂]⁺ + H₂O.", "ωB97M-V": 8.7, "PBE0-D3(BJ)": 8.1, "r²SCAN-D4": 8.4, "CCSD(T)": 9.9}], "agreement": {"margin": 0.5, "all methods": {"on_each_member's_sign": {"agree": 2, "disagree": 0}, "on_each_pair's_order": {"agree": 1, "disagree": 0}}, "PBE0-D3(BJ) against ωB97M-V": {"on_each_member's_sign": {"agree": 2, "disagree": 0}, "on_each_pair's_order": {"agree": 1, "disagree": 0}, "mean_difference": 0.0, "mean_absolute_difference_as_percent_of_the_mean_size": 6.6, "mean_absolute_difference_in_changes_between_members_as_percent_of_their_mean_size": 150.0}, "r²SCAN-D4 against ωB97M-V": {"on_each_member's_sign": {"agree": 2, "disagree": 0}, "on_each_pair's_order": {"agree": 1, "disagree": 0}, "mean_difference": 0.0, "mean_absolute_difference_as_percent_of_the_mean_size": 3.3, "mean_absolute_difference_in_changes_between_members_as_percent_of_their_mean_size": 75.0}, "CCSD(T) against ωB97M-V": {"on_each_member's_sign": {"agree": 2, "disagree": 0}, "on_each_pair's_order": {"agree": 1, "disagree": 0}, "mean_difference": 1.35, "mean_absolute_difference_as_percent_of_the_mean_size": 14.8, "mean_absolute_difference_in_changes_between_members_as_percent_of_their_mean_size": 37.5}}}, {"quantity": "log₁₀ K of binding, with no outer waters", "methods_and_checks": ["Single points in def2-TZVPD and SMD water, with any CCSD(T) in a local approximation (DLPNO) and near its basis limit, on B3LYP-D4's structures and vibrations of the lowest forms that a learned potential proposed, at 25 °C. Each species' form was chosen by ωB97M-V, allowing for outer waters, and so needn't be its lowest without them, or in another method. Against 553 binding constants that were measured, or follow from measured constants, ωB97M-V's values with no outer waters were 9.3 powers of ten off on average (185% of their mean size), with a mean error of +9.3. The other methods' average misses were: PBE0-D3(BJ) 10.0, r²SCAN-D4 10.1, LC-ωPBE-D3(BJ) 10.4, CCSD(T) 9.1 (on 188). Between like-charged cases that differ only in the ion or the ligand, the 2741 changes were off by 121% of their measured mean size, and 93% of the 1754 of a power of ten or more had the right sign. Within one oxidation state, the 2708 changes were off by 120% of their measured mean size, and 93% of the 1736 of a power of ten or more had the right sign. The check of ωB97M-V, whose marks were 2 powers of ten, 50% and 85%, was missed."], "members": [{"member": "n = 1", "note": "[Au(H₂O)₂]⁺ + C₃H₄N₂ ⇌ [Au(C₃H₄N₂)(H₂O)]⁺ + H₂O.", "ωB97M-V": 10.7, "PBE0-D3(BJ)": 12.4, "r²SCAN-D4": 12.4, "LC-ωPBE-D3(BJ)": 12.2, "CCSD(T)": 12.2}, {"member": "n = 2", "note": "[Au(C₃H₄N₂)(H₂O)]⁺ + C₃H₄N₂ ⇌ [Au(C₃H₄N₂)₂]⁺ + H₂O.", "ωB97M-V": 8.6, "PBE0-D3(BJ)": 10.0, "r²SCAN-D4": 9.7, "LC-ωPBE-D3(BJ)": 10.0, "CCSD(T)": 9.9}], "agreement": {"margin": 0.5, "all methods": {"on_each_member's_sign": {"agree": 2, "disagree": 0}, "on_each_pair's_order": {"agree": 1, "disagree": 0}}, "PBE0-D3(BJ) against ωB97M-V": {"on_each_member's_sign": {"agree": 2, "disagree": 0}, "on_each_pair's_order": {"agree": 1, "disagree": 0}, "mean_difference": 1.55, "mean_absolute_difference_as_percent_of_the_mean_size": 16.1, "mean_absolute_difference_in_changes_between_members_as_percent_of_their_mean_size": 14.3}, "r²SCAN-D4 against ωB97M-V": {"on_each_member's_sign": {"agree": 2, "disagree": 0}, "on_each_pair's_order": {"agree": 1, "disagree": 0}, "mean_difference": 1.4, "mean_absolute_difference_as_percent_of_the_mean_size": 14.5, "mean_absolute_difference_in_changes_between_members_as_percent_of_their_mean_size": 28.6}, "LC-ωPBE-D3(BJ) against ωB97M-V": {"on_each_member's_sign": {"agree": 2, "disagree": 0}, "on_each_pair's_order": {"agree": 1, "disagree": 0}, "mean_difference": 1.45, "mean_absolute_difference_as_percent_of_the_mean_size": 15.0, "mean_absolute_difference_in_changes_between_members_as_percent_of_their_mean_size": 4.8}, "CCSD(T) against ωB97M-V": {"on_each_member's_sign": {"agree": 2, "disagree": 0}, "on_each_pair's_order": {"agree": 1, "disagree": 0}, "mean_difference": 1.4, "mean_absolute_difference_as_percent_of_the_mean_size": 14.5, "mean_absolute_difference_in_changes_between_members_as_percent_of_their_mean_size": 9.5}}}, {"quantity": "the product's shortest bond from the centre to that ligand, in Å", "methods_and_checks": ["B3LYP-D4 in C-PCM water, with no outer waters. Each species' form was chosen by ωB97M-V, allowing for outer waters, and so needn't be its lowest without them, or in another method."], "members": [{"member": "n = 1", "note": "In [Au(C₃H₄N₂)(H₂O)]⁺.", "B3LYP-D4": 2.007}, {"member": "n = 2", "note": "In [Au(C₃H₄N₂)₂]⁺.", "B3LYP-D4": 2.026}]}]}